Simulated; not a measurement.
{"formula": "AgAu4Zn4", "space_group": "I4/m", "property": "relaxed structure and formation energy", "method": {"name": "r²SCAN", "program": "dft", "known_error": "On alloys and other crystals with few anions or none in our tests, it missed measured formation enthalpies by 0.05 eV per atom and volumes by 1.5% on average. Its competing phases and elements may have used any of our builds. Put on one zero, their energies agreed within 0.13 meV per atom in nine of ten, but about one magnetic run in fifty ended in another state."}, "notes": ["A learned potential took the relaxation's first steps, and DFT finished it. No distortion of lower symmetry was looked for, except any that an order of spins or orbitals brings, so the crystal may be unstable against one.", "The values with spin–orbit coupling rest on a further run, with no atom moved. All the others leave it out.", "The hull is built from a list of measured and predicted phases of these elements, in the same method. Most of those were relaxed by a learned potential and then loosely by DFT, which in a few left the potential's cell as it was.", "In our tests the cohesive energies of 22 transition metals missed by 0.4 eV per atom on average, and a compound carries its elements' errors in proportion.", "The states at the Fermi level are averaged over about 0.1 eV.", "The formation energy is relative to fcc Ag, fcc Au and hcp Zn.", "Our list of phases has no other structure of this formula, so none was compared."], "values": {"formation_energy_eV_per_atom": -0.136, "energy_above_hull_meV_per_atom": 75, "cohesive_energy_eV_per_atom": 2.63, "band_gap_eV": 0.0, "states_at_fermi_level_per_eV_per_atom": 0.26, "unenhanced_sommerfeld_coefficient_mJ_per_K2_per_mol_of_atoms": 0.61, "density_g_per_cm3": 13.22, "volume_Å3_per_atom": 16.15, "magnetic_order": "none", "formation_energy_with_spin_orbit_eV_per_atom": -0.142, "band_gap_with_spin_orbit_eV": 0.0, "states_at_fermi_level_with_spin_orbit_per_eV_per_atom": 0.26, "dimensions_of_bonding": 3, "is_polar": false, "nearest_neighbours_Å": {"Au–Zn": 2.64, "Ag–Zn": 2.82}, "neighbours": {"Ag": "4 Zn at 2.82 Å and 8 Au at 2.94 Å [cuboctahedron]", "Au": "6 Zn (4 at 2.64 to 2.81 and 2 at 3.21 Å), 4 Au (2 at 2.87 and 2 at 2.88 Å) and 2 Ag at 2.94 Å", "Zn": "6 Au (4 at 2.64 to 2.81 and 2 at 3.21 Å), 5 Zn (1 at 2.65 and 4 at 2.84 Å) and 1 Ag at 2.82 Å"}, "lowest_mixture_of_other_formulas": [{"formula": "AuZn", "space_group": "P2_13", "share_of_atoms": 0.667, "formation_energy_eV_per_atom": -0.232, "structure_is_by_analogy": true}, {"formula": "AgAuZn", "space_group": "P6_3/mmc", "share_of_atoms": 0.333, "formation_energy_eV_per_atom": -0.169, "structure_is_by_analogy": true}], "energy_above_that_mixture_meV_per_atom": 75}, "structure": {"cell": {"a": 8.261, "c": 4.261}, "sites": [["Ag", "2a", 0, 0, 0], ["Au", "8h", 0.3016, 0.3551, 0], ["Zn", "8h", 0.0171, 0.6596, 0]], "relaxed_in": "r²SCAN", "before_relaxation": {"source": "a calculated one from the Alexandria database", "space_group": "I4/m", "cell": {"a": 7.998, "c": 4.798}, "sites": [["Ag", "2a", 0, 0, 0], ["Au", "8h", 0.2787, 0.3803, 0], ["Zn", "8h", 0.0521, 0.6557, 0]]}}, "notes_on_the_results": {"notes": ["The AuZn in the mixture lies 10 meV per atom below a measured form, which is in space group Pm-3m (COD 1510322).", "No lower state came from starting with parallel spins."]}, "run_times": {"relaxation_and_ground_state": ["The learned potential PET-MAD, first guess at the structure, which DFT may not use (9 atoms): 13 s on 4 vCPUs (AMD EPYC).", "r²SCAN single point, 5 runs (9 atoms): from 10 s (320 k-points, light settings) to 22 s (320 k-points, spin-polarised, light settings) on 4 vCPUs, summing to 78 s.", "r²SCAN relaxation, 3 runs (9 atoms): from 9 s (320 k-points, 9 steps) to 25 s (256 k-points, 16 steps) on 16 vCPUs, summing to 52 s.", "r²SCAN single point with band energies (9 atoms, 320 k-points, bands at 201 k-points): 17 s on 16 vCPUs (Intel Xeon).", "r²SCAN single point with density of states (9 atoms, 192 k-points, 1,536-point k-mesh for the density of states): 11 s on 16 vCPUs (Intel Xeon).", "r²SCAN+SOC single point with density of states (9 atoms, 192 k-points, 1,536-point k-mesh for the density of states): 29 s on 16 vCPUs (Intel Xeon).", "Together these used 35 vCPU-minutes."]}}